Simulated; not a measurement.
{"formula": "V3Ge", "space_group": "Pm-3n", "property": "relaxed structure and ground state", "method": {"name": "r²SCAN", "program": "dft", "in_general": "The crystal is relaxed with density functional theory in a plane-wave PAW code, using r²SCAN, a meta-GGA functional, with spin. DFT starts from a learned potential's guess (PET-MAD or PET-OMat) where that lies near the starting structure, and from the starting structure too where the guess goes far. A few collinear magnetic orders are tried wherever a moment survives, and the relaxation keeps the starting symmetry unless such an order lowers it. All this is at 0 K, for perfectly ordered crystals, without zero-point energy, spin–orbit coupling, a Hubbard U or long-range dispersion forces.", "caveats": ["In our tests r²SCAN made most magnetic metals' net moments too large, a few by over half. A weak moment can be several times too large, and even a large one may not be real."]}, "notes": ["In our tests r²SCAN made most magnetic metals' net moments too large, a few by over half. A weak moment can be several times too large, and even a large one may not be real."], "caution": "Some of these results are doubtful; see the notes after them.", "structure": {"cell": {"a": 4.735}, "sites": [["V", "6c", 0.25, 0, 0.5], ["Ge", "2a", 0, 0, 0]], "relaxed_in": "r²SCAN", "starting_structure": "a measured one from the Crystallography Open Database", "before_relaxation": {"space_group": "Pm-3n", "cell": {"a": 4.775}, "sites": [["V", "6c", 0.25, 0, 0.5], ["Ge", "2a", 0, 0, 0]]}}, "values": {"volume_Å3_per_atom": 13.27, "density_g_per_cm3": 7.05, "formation_energy_eV_per_atom": -0.384, "cohesive_energy_eV_per_atom": 4.86, "band_gap_eV": 0.0, "magnetic_order": "ferromagnetic", "net_spin_moment_μB_per_formula_unit": 0.49, "largest_atomic_spin_moment_μB": 0.12}, "measured": ["Measured at an unlisted temperature: a = 4.775 Å (Soviet Physics - Solid State (New York) 20, 2090, 1978; COD 1538974). The relaxed volume is 2.5% smaller."], "notes_on_the_results": {"notes": ["Relaxed V₃Ge: space group Pm-3n, 8 atoms in the primitive cell, 13.27 Å³ per atom, 7.05 g/cm³", "Neighbours: V has 10 V (2 at 2.37 and 8 at 2.90 Å) and 4 Ge at 2.65 Å. Ge has 12 V at 2.65 Å [icosahedron].", "Formation energy: −0.384 eV per atom, from bcc V (space group Im-3m) and Ge (space group Fd-3m).", "Magnetism: undecided, since the lowest states are too close to rank with confidence. One has opposed spins and no net moment, and the results here are for another, which is ferromagnetic, with a net moment of 0.49 μB per formula unit (μ₀M = 0.108 T). The moments within atomic spheres, whose radii are about 0.4 of each atom's shortest bond and so grow with it, are V 0.12 μB. DFT often gives a metal weak moments that the real one lacks, so these may not be real.", "This is the lowest state found from ten collinear starts. On the structure relaxed from parallel spins, rougher runs with fewer k-points give the states these energies in meV per V, by the share of V–V pairs that are opposed: parallel, 0; all at 2.37 Å, +1.1; no moments, +1.8. With the full k-points, and relaxed only where that promised a gain, the best other state lies 1.1 meV per V higher.", "Band gap (r²SCAN): none, so it is a metal. The density of states at the Fermi level, averaged over about 0.1 eV, is 1.31 per eV per atom. Its spin polarisation is 33%, in favour of the minority spin."]}, "run_times": {"this_calculation": ["r²SCAN single point, 11 runs (8 atoms): from 4 s (500 k-points, light settings) to 3.6 min (500 k-points, spin-polarised, light settings) on 4 vCPUs, summing to 10 min.", "r²SCAN single point, 4 runs (16 atoms, spin-polarised): from 24 s (432 k-points) to 51 s (6×6×6 k-mesh, light settings) on 16 vCPUs, summing to 2.7 min.", "r²SCAN relaxation (8 atoms, 500 k-points, spin-polarised, 4 steps): 9 s on 16 vCPUs (AMD EPYC).", "r²SCAN single point with band energies, 2 runs (8 atoms, 864 k-points, bands at 85 k-points, spin-polarised): 14 to 20 s each on 16 vCPUs (Intel Xeon).", "Together these used 96 vCPU-minutes."]}}